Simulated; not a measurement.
{"formula": "SiI4", "space_group": "Pa-3", "property": "relaxed structure and ground state", "method": {"name": "optB88-vdW", "program": "VASP 6.6.1", "in_general": "The crystal is relaxed with density functional theory in VASP, a plane-wave PAW code, using optB88-vdW, a nonlocal van der Waals functional, with spin. DFT starts from a learned potential's guess (PET-MAD or PET-OMat) where that lies near the starting structure, and from the starting structure too where the guess goes far. A few collinear magnetic orders are tried wherever a moment survives, and the relaxation keeps the starting symmetry unless such an order lowers it. All this is at 0 K, for perfectly ordered crystals, without zero-point energy, spin–orbit coupling or a Hubbard U. VASP gives the energies, forces and stresses, and our own optimiser moves the atoms and the cell, with the stress corrected for the finite cutoff.", "caveats": ["Spin–orbit coupling, which is left out, may narrow this gap. In our tests on 207 iodides, pooled over methods from PBE and r²SCAN to hybrids and G₀W₀, it took 0.2 eV off the gap in the median, and up to 0.5."]}, "structure": {"cell": {"a": 11.864}, "sites": [["Si", "8c", 0.1294, 0.1294, 0.1294], ["I", "8c", 0.2493, 0.2493, 0.2493], ["I", "24d", 0.0046, 0.2503, 0.0141]], "relaxed_in": "optB88-vdW", "starting_structure": "a measured one from the Crystallography Open Database", "before_relaxation": {"space_group": "Pa-3", "cell": {"a": 11.98}, "sites": [["Si", "8c", 0.1307, 0.1307, 0.1307], ["I", "8c", 0.2471, 0.2471, 0.2471], ["I", "24d", 0.0081, 0.248, 0.02]]}}, "values": {"volume_Å3_per_atom": 41.74, "density_g_per_cm3": 4.26, "formation_energy_eV_per_atom": -0.319, "band_gap_eV": 2.47, "least_direct_gap_eV": 2.47, "magnetic_order": "none"}, "measured": ["Measured at an unlisted temperature: a = 11.980 Å (Monatshefte für Chemie 131, 813, 2000; COD 1525681). The relaxed volume is 2.9% smaller. In the measured cell, the relaxed fractional coordinates put every atom within 0.09 Å of its measured place."], "notes_on_the_results": {"notes": ["Relaxed SiI₄: space group Pa-3, 40 atoms in the primitive cell, 41.74 Å³ per atom, 4.26 g/cm³", "Neighbours: Si has 4 I (1 at 2.46 and 3 at 2.47 Å) [SiI₄ tetrahedron]. I1 has 1 Si at 2.46 Å. I2 has 1 Si at 2.47 Å.", "The strongest bonds, judged by their lengths, form separate SiI₄ groups, and the shortest contact between those is I–I at 4.12 Å.", "Formation energy: −0.319 eV per atom, from Si (space group Fd-3m) and solid I₂ (space group Cmce).", "Magnetism: no moments survive from a start with parallel spins.", "Band gap (optB88-vdW): 2.47 eV, direct, at Γ. Spin–orbit coupling, which is left out, may narrow this gap. In our tests on 207 iodides, pooled over methods from PBE and r²SCAN to hybrids and G₀W₀, it took 0.2 eV off the gap in the median, and up to 0.5."]}, "run_times": {"this_calculation": ["VASP, optB88-vdW single point (40 atoms, 4 k-points, spin-polarised, light settings): 2.2 min on 32 vCPUs (AMD EPYC).", "The learned potential PET-OMat, finite-difference Hessian to precondition DFT's relaxation, 2 runs (40 atoms): 9 s each on 4 vCPUs (Intel Xeon).", "VASP, optB88-vdW relaxation, 2 runs (40 atoms): 7.8 min (3×3×3 k-mesh, 3 steps) and 11 min (4 k-points, 6 steps) on 32 vCPUs.", "VASP, optB88-vdW single point with band energies (40 atoms, 2×2×2 k-mesh, bands at 8 k-points): 4.5 min on 32 vCPUs (Intel Xeon).", "Together these used 14 vCPU-hours."]}}